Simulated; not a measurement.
{"formula": "Ba3Cu2Zn2P4", "space_group": "P-3m1", "property": "Bader charges", "method": {"name": "r²SCAN, with Bader's analysis of the density", "program": "our DFT code", "known_error": "In our tests on over 100 crystals, our DFT code's and VASP's mean charges of an element differed by 0.01 e in the median, and by about 0.3 e at most, in perchlorates, where our DFT code's match a calculation with all the electrons."}, "notes": ["A Bader charge is not an oxidation state: in a salt it's usually smaller, and in an alloy it also counts how the atoms share the space.", "Our own script averages the atoms' charges, and gives any maximum of the density on a bond between two like atoms of a non-metal or metalloid to those atoms.", "Electrons between the atoms, as in an electride, count as an atom's unless the density has a maximum there."], "caution": "The crystal's structure or ground state is in some doubt; see the notes after the results.", "structure": {"cell": {"a": 4.171, "c": 16.635}, "sites": [["Ba", "1a", 0, 0, 0], ["Ba", "2c", 0, 0, 0.2772], ["Cu", "2d", "1/3", "2/3", 0.1389], ["Zn", "2d", "1/3", "2/3", 0.5554], ["P", "2d", "1/3", "2/3", 0.4054], ["P", "2d", "1/3", "2/3", 0.8615]], "relaxed_in": "r²SCAN", "starting_structure": "a calculated one from the Open Quantum Materials Database"}, "values": {"mean_charges_e": {"Ba": 1.3, "Cu": -0.01, "Zn": 0.62, "P": -1.29}, "mean_basin_volumes_Å3": {"Ba": 25.9, "Cu": 17.0, "Zn": 15.1, "P": 27.2}}, "ground_state": {"method": "r²SCAN", "program": "our DFT code", "energy_above_hull_meV_per_atom": 20, "magnetic_order": "none"}, "notes_on_the_results": {"notes": ["The remaining notes are on the crystal's structure and ground state.", "The ground state's bands, in r²SCAN, touch or overlap only slightly, and that functional can close a real gap."]}, "run_times": {"this_property": ["Our DFT code, r²SCAN single point with Bader charges (11 atoms, 441 k-points): 32 s on 4 vCPUs (AMD EPYC)."]}}